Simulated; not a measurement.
{"formula": "NH4CN7", "space_group": "P2_1", "property": "electric field gradients and quadrupole couplings", "method": {"name": "r²SCAN+rVV10", "program": "dft", "known_error": "In our tests on 74 crystals, 83 quadrupole couplings of various elements lay typically 10% from the measured ones, and within 25% four times in five, though small ones can be far off."}, "notes": ["The gradients are for atoms at rest. Vzz is the tensor's principal value of largest size. A coupling is the size of eQVzz/h, for the isotope's tabulated quadrupole moment Q (Stone, IAEA, INDC(NDS)-0833, 2021). A site's number counts its element's sites in the structure's order.", "Our tests had no ²H, and no ¹⁴N in a molecule. Where water or a CH₃, NH₃ or NH₄ group turns, a measured coupling is an average, and can be far smaller.", "The remaining notes are on the crystal's structure and ground state.", "In a crystal of molecules, the gap in r²SCAN+rVV10 was typically 35 to 45% narrower than by G₀W₀ in our tests."], "values": {"sites": {"C": {"Vzz_1e21_V_per_m2": -1.12, "asymmetry": 0.68}, "H1": {"Vzz_1e21_V_per_m2": 2.49, "asymmetry": 0.0, "isotope": "2H", "quadrupole_coupling_size_MHz": 0.172, "highest_NQR_line_MHz": 0.129}, "H2": {"Vzz_1e21_V_per_m2": 3.43, "asymmetry": 0.01, "isotope": "2H", "quadrupole_coupling_size_MHz": 0.237, "highest_NQR_line_MHz": 0.178}, "H3": {"Vzz_1e21_V_per_m2": 2.42, "asymmetry": 0.01, "isotope": "2H", "quadrupole_coupling_size_MHz": 0.167, "highest_NQR_line_MHz": 0.126}, "H4": {"Vzz_1e21_V_per_m2": 2.35, "asymmetry": 0.02, "isotope": "2H", "quadrupole_coupling_size_MHz": 0.162, "highest_NQR_line_MHz": 0.123}, "N1": {"Vzz_1e21_V_per_m2": -7.87, "asymmetry": 0.6, "Vzz_axis": "at 41° to its shortest bond (to C)", "isotope": "14N", "quadrupole_coupling_size_MHz": 3.89, "highest_NQR_line_MHz": 3.5}, "N2": {"Vzz_1e21_V_per_m2": -8.15, "asymmetry": 0.65, "Vzz_axis": "at 54° to its shortest bond (to N)", "isotope": "14N", "quadrupole_coupling_size_MHz": 4.03, "highest_NQR_line_MHz": 3.67}, "N3": {"Vzz_1e21_V_per_m2": -7.09, "asymmetry": 0.71, "Vzz_axis": "at 41° to its shortest bond (to C)", "isotope": "14N", "quadrupole_coupling_size_MHz": 3.51, "highest_NQR_line_MHz": 3.26}, "N4": {"Vzz_1e21_V_per_m2": 10.4, "asymmetry": 0.25, "Vzz_axis": "at 16° to its shortest bond (to N)", "isotope": "14N", "quadrupole_coupling_size_MHz": 5.12, "highest_NQR_line_MHz": 4.17}, "N5": {"Vzz_1e21_V_per_m2": -7.97, "asymmetry": 0.7, "Vzz_axis": "at 53° to its shortest bond (to N)", "isotope": "14N", "quadrupole_coupling_size_MHz": 3.94, "highest_NQR_line_MHz": 3.65}, "N6": {"Vzz_1e21_V_per_m2": 1.55, "asymmetry": 0.55, "Vzz_axis": "at 53° to its shortest bond (to N)", "isotope": "14N", "quadrupole_coupling_size_MHz": 0.767, "highest_NQR_line_MHz": 0.682}, "N7": {"Vzz_1e21_V_per_m2": 4.82, "asymmetry": 0.12, "Vzz_axis": "at 87° to its shortest bond (to N)", "isotope": "14N", "quadrupole_coupling_size_MHz": 2.38, "highest_NQR_line_MHz": 1.86}, "N8": {"Vzz_1e21_V_per_m2": 1.41, "asymmetry": 0.2, "Vzz_axis": "towards a neighbouring H", "isotope": "14N", "quadrupole_coupling_size_MHz": 0.696, "highest_NQR_line_MHz": 0.556}}}, "structure": {"cell": {"a": 3.695, "b": 6.914, "c": 9.856, "beta": 100.37}, "sites": [["C", "2a", 0.0405, 0, 0.2218], ["H", "2a", 0.3569, 0.8019, 0.6493], ["H", "2a", 0.2983, 0.4374, 0.2669], ["H", "2a", 0.3387, 0.047, 0.6404], ["H", "2a", 0.3597, 0.4245, 0.4406], ["N", "2a", 0.0579, 0.8076, 0.2265], ["N", "2a", 0.0579, 0.2644, 0.6561], ["N", "2a", 0.0805, 0.5768, 0.6703], ["N", "2a", 0.1348, 0.1179, 0.1191], ["N", "2a", 0.1407, 0.4228, 0.5953], ["N", "2a", 0.2574, 0.0351, 0.0265], ["N", "2a", 0.3729, 0.9807, 0.9351], ["N", "2a", 0.4892, 0.4269, 0.3549]], "relaxed_in": "r²SCAN+rVV10", "starting_structure": "a measured one from the Crystallography Open Database"}, "ground_state": {"method": "r²SCAN+rVV10", "program": "dft", "energy_above_hull_meV_per_atom": 311, "magnetic_order": "none"}, "notes_on_the_results": {"notes": ["By Löwdin's projections, N2's p orbital along the axis of Vzz holds 1.46 electrons, and the two across it 1.09 each on average; N4's p orbital along the axis of Vzz holds 0.99 electrons, and the two across it 1.44 each on average; N5's p orbital along the axis of Vzz holds 1.46 electrons, and the two across it 1.09 each on average. These counts move charge from anions to cations, so they compare only between sites with like neighbours, and to about 0.03 electron. In our tests such counts followed large changes of a gradient, but not always those of about 10%.", "The remaining notes are on the crystal's structure and ground state.", "Its volume ends 6% smaller than in the measured structure from which it began. The calculation leaves out thermal and zero-point expansion."]}, "run_times": {"this_property": ["r²SCAN+rVV10 single point with electric field gradients (26 atoms, 144 k-points): 13 s on 16 vCPUs (AMD EPYC).", "r²SCAN+rVV10 single point (26 atoms, 144 k-points): 16 s on 16 vCPUs (AMD EPYC).", "Together these used 7.7 vCPU-minutes."]}}